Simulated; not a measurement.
{"formula": "CsCu2Br3", "space_group": "Cmcm", "property": "electronic permittivity and Born charges", "method": {"name": "HSE06 perturbation theory, with the ions held, on the structure from r²SCAN+rVV10", "program": "dft", "known_error": "In our tests of HSE06 on 19 crystals without moments, the electronic permittivity was typically 2% from the measured one, and at worst 35% too low."}, "notes": ["The indices and the reflectance, at normal incidence, hold well below the gap and above the vibrations, and the polarisability is by Clausius and Mossotti's relation. A single permittivity is a mean over directions, and the single index and the reflectance follow from the mean electronic permittivity. The principal indices are listed lowest first, and the birefringence is their spread.", "Tensors have x along a and y in the plane of a and b, and a Born tensor is that of the atom at its site's listed position, with a row for each direction of the field. An element's sites are numbered in the structure's order.", "The remaining notes are on the crystal's structure and ground state.", "r²SCAN binds monovalent Cu in halides too weakly against divalent Cu and the metal, by 0.3 to 0.5 eV for each Cu atom in our tests against measurement. So it makes the real CuCl, CuBr and CuI unstable, and halides with less Cu too stable.", "r²SCAN+rVV10 puts Cu's and Ag's filled d levels too high, so such a compound's gap is typically 1 to 2 eV too narrow, and can close."], "caution": "Some of these results are doubtful; see the notes after them.", "values": {"electronic_permittivity": 3.49, "refractive_index": 1.87, "principal_refractive_indices": [1.84, 1.856, 1.906], "birefringence": 0.066, "reflectance_below_the_gap": 0.091, "electronic_polarisability_Å3_per_formula_unit": 18.1, "electronic_permittivity_tensor": [[3.44, 0, 0], [0, 3.38, 0], [0, 0, 3.63]], "born_charges_e": [{"site": "Cs", "mean": 1.43, "tensor": [[1.46, 0, 0], [0, 1.39, 0], [0, 0, 1.43]]}, {"site": "Cu", "mean": 0.95, "tensor": [[0.86, 0, 0], [0, 0.84, -0.06], [0, 0.03, 1.14]]}, {"site": "Br1", "mean": -1.05, "tensor": [[-0.85, 0, 0], [0, -1.04, 0], [0, 0, -1.27]]}, {"site": "Br2", "mean": -1.13, "tensor": [[-1.16, -0.27, 0], [-0.28, -1.02, 0], [0, 0, -1.22]]}]}, "structure": {"cell": {"a": 9.556, "b": 12.222, "c": 5.733}, "sites": [["Cs", "4c", 0, 0.1679, 0.25], ["Cu", "8e", 0.365, 0, 0], ["Br", "4c", 0, 0.6316, 0.25], ["Br", "8g", 0.2201, 0.8839, 0.25]], "relaxed_in": "r²SCAN+rVV10", "starting_structure": "a measured one from the Crystallography Open Database"}, "ground_state": {"method": "r²SCAN+rVV10", "program": "dft", "energy_above_hull_meV_per_atom": 1, "magnetic_order": "none"}, "notes_on_the_results": {"notes": ["The structure's stability wasn't tested in HSE06. In r²SCAN+rVV10 a vibration at Γ is imaginary, at 40i cm⁻¹.", "The remaining notes are on the crystal's structure and ground state.", "Its volume ends 5% smaller than in the measured structure from which it began, which is beyond the usual error."]}, "run_times": {"this_property": ["HSE06 single point (12 atoms, 3×3×3 k-mesh): 11 s on 16 vCPUs (AMD EPYC).", "HSE06 DFPT permittivity and Born charges with their ground state (12 atoms, 3×3×3 k-mesh, further k-points of its own for the field's response): 58 s on 32 vCPUs (AMD EPYC).", "Together these used 34 vCPU-minutes."]}}